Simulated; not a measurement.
{"formula": "Y4C7", "space_group": "P2_1/c", "property": "surface energy and work function", "of": {"face": "(0 1 0)", "terminations": ["half a plane of Y, with C at 0.76 Å beneath it as cut", "half a plane of Y, with C at 0.68 Å beneath it as cut"]}, "method": {"name": "r²SCAN on a slab", "program": "dft", "known_error": "In our r²SCAN tests, work functions were 0.2 eV too low on average and up to 0.7 (37 faces of 16 crystals), and five elements' mean surface energies within 21% of measurement; compounds' are untested."}, "notes": ["The surface stress is rough: in our test on one face of a metal, it went from 0.8 to 1.9 N/m with the mesh and the thickness.", "The cut leaves half of one plane on each side, and a face that ends in a whole plane can have very different values.", "The slab's two sides differ, so its energy and stress are their means, and any pair of numbers is in the order of the terminations.", "The slab is bare and stoichiometric. A learned potential (PET-OMat) chose its cut and starting positions, from which r²SCAN relaxed it, with its middle held. A reconstruction may have been missed, and no other thickness was tried."], "caution": "The crystal's structure or ground state is in some doubt; see the notes after the results.", "values": {"mean_surface_energy_J_per_m2": 2.03, "work_function_eV": [2.8, 2.57], "mean_tensile_surface_stress_averaged_over_directions_N_per_m": -0.4, "outer_atoms_move_out_from_slab_middle_A": [{"Y": -0.18}, {"Y": -0.44}]}, "structure": {"cell": {"a": 3.713, "b": 13.709, "c": 6.472, "beta": 104.62}, "sites": [["Y", "4e", 0.0544, 0.1632, 0.1604], ["Y", "4e", 0.3676, 0.0553, 0.7397], ["C", "2a", 0, 0, 0], ["C", "4e", 0.2665, 0.6048, 0.0495], ["C", "4e", 0.3803, 0.6964, 0.0472], ["C", "4e", 0.4676, 0.2162, 0.9239]], "relaxed_in": "r²SCAN", "starting_structure": "a calculated one from the Materials Project", "slab": {"atoms": 44, "thickness_A": 13.7, "surface_cell": {"a": 6.6, "b": 7.43, "gamma": 108.4}}}, "ground_state": {"method": "r²SCAN", "program": "dft", "energy_above_hull_meV_per_atom": 0, "magnetic_order": "none"}, "notes_on_the_results": {"notes": ["The cut breaks 21.5 Y–C (2.45 to 2.70 Å) and 19.4 Y–Y (3.52 to 3.65 Å) bonds per nm², besides 2.2 Y–C (2.99 Å) contacts, for the two new faces together.", "Another cut of this face gives 2.13 J/m², as the mean of its two sides.", "The remaining notes are on the crystal's structure and ground state.", "The ground state's bands, in r²SCAN, touch or overlap only slightly, and that functional can close a real gap."]}, "run_times": {"this_property": ["The learned potential PET-OMat, first guess at the structure, which DFT may not use (22 atoms): 14 s on 4 vCPUs (AMD EPYC).", "The learned potential PET-OMat, screening and relaxations of candidate slabs, 3 runs (at most 112 atoms): from 91 s (1 face) to 6.3 min (14 faces) on 16 vCPUs, summing to 11 min.", "r²SCAN relaxation in a fixed cell, 4 runs (cell with vacuum): from 4.8 min (22 atoms, 60 k-points, 7 steps) to 9.6 min (44 atoms, 30 k-points, 9 steps) on 16 vCPUs, summing to 27 min.", "r²SCAN single point, 8 runs: from 20 s (22 atoms, 660 k-points) to 4.3 min (88 atoms, 28 k-points, cell with vacuum) on 16 vCPUs, summing to 14 min.", "Together these used 14 vCPU-hours.", "These runs were for 4 cuts of its faces together."]}}